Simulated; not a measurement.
{"formula": "Ce2Ni2Zn", "space_group": "Immm", "property": "Bader charges", "method": {"name": "r²SCAN, with Bader's analysis of the density", "program": "our DFT code", "known_error": "In our tests on over 100 crystals, our DFT code's and VASP's mean charges of an element differed by 0.01 e in the median, and by about 0.3 e at most, in perchlorates, where our DFT code's match a calculation with all the electrons."}, "notes": ["A Bader charge is not an oxidation state: in a salt it's usually smaller, and in an alloy it also counts how the atoms share the space.", "Our own script averages the atoms' charges, and gives any maximum of the density on a bond between two like atoms of a non-metal or metalloid to those atoms.", "Electrons between the atoms, as in an electride, count as an atom's unless the density has a maximum there.", "The remaining notes are on the crystal's structure and ground state.", "r²SCAN leaves the 4f electron of trivalent Ce at the Fermi level, which can make an insulator a metal. A partly filled 4f shell has several states in r²SCAN, and a calculation can end in one that is up to 0.1 eV per atom above the lowest.", "r²SCAN can give a metal moments that are too large, or that the real one lacks, and can choose the wrong order."], "structure": {"cell": {"a": 4.4, "b": 5.407, "c": 7.844}, "sites": [["Ce", "4i", 0, 0, 0.2994], ["Ni", "4g", 0, 0.2586, 0], ["Zn", "2b", 0, 0.5, 0.5]], "relaxed_in": "r²SCAN", "starting_structure": "a calculated one from the Materials Project"}, "values": {"mean_charges_e": {"Ce": 1.09, "Ni": -0.84, "Zn": -0.51}, "mean_basin_volumes_Å3": {"Ce": 20.9, "Ni": 16.9, "Zn": 17.8}}, "ground_state": {"method": "r²SCAN", "program": "our DFT code", "energy_above_hull_meV_per_atom": 71, "magnetic_order": "antiferromagnetic"}, "run_times": {"this_property": ["Our DFT code, r²SCAN single point with Bader charges (10 atoms, 576 k-points, spin-polarised): 2.1 min on 16 vCPUs (AMD EPYC)."]}}